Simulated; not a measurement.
{"formula": "YRh3C", "space_group": "Pm-3m", "property": "orbital make-up of the electronic states", "method": {"name": "r²SCAN, with Löwdin's projections of the states", "program": "our DFT code", "known_error": "In our tests on 61 crystals, our DFT code and VASP agreed within 0.05 eV on a centre and 1 point on a share nine times in ten, but another choice of orbitals often changes a share by 10 to 60% of itself, and typically moves a centre by 0.1 eV, or by 0.3 for an early metal's d and 0.7 for a metal's p."}, "notes": ["Our DFT code projects the states on free atoms' orbitals, made orthogonal by Löwdin's method, and our own script averages over energy, so counts and shares are approximate.", "A shell's centre is the mean energy of the middle 80% of its filled states, over all its element's atoms, and its marks are the means around their 10% and 90% points. Its count includes its share of the bonds, so a formally empty shell has one too.", "Energies are from the Fermi level, and states are counted down to −12 eV, or −17 for Y 4d and C 2p. A shell may have gaps between its marks, so its centre is a mean and needn't be a level. Weight in a distant band can pull a mark far out, and the centre too.", "Densities of states are of both spins, and are converged to about 5%, except beside narrow peaks and in dips. Those at the Fermi level are averaged over about 0.1 eV, so beside a steep edge they take in its tail.", "The rest of the states lies in shells that aren't named, such as most elements' outer s, or in no orbital, as between the atoms. Most metals' empty p shells aren't projected on, so their neighbours' counts and shares take in part of that weight.", "The d shell of Y is wide enough to take in part of the neighbours' states, so its weight in the filled states and at the Fermi level can be too high."], "structure": {"cell": {"a": 4.151}, "sites": [["Y", "1a", 0, 0, 0], ["Rh", "3c", 0, 0.5, 0.5], ["C", "1b", 0.5, 0.5, 0.5]], "relaxed_in": "r²SCAN", "starting_structure": "a calculated one from the Materials Project"}, "values": {"filled_shells": {"Y 4d": {"electrons_per_atom": 1.9, "centre_eV": -3.26, "lower_mark_eV": -5.4, "upper_mark_eV": -1.5}, "Rh 4d": {"electrons_per_atom": 8.1, "centre_eV": -2.96, "lower_mark_eV": -5.5, "upper_mark_eV": -1.1}, "C 2p": {"electrons_per_atom": 3.1, "centre_eV": -5.94, "lower_mark_eV": -7.5, "upper_mark_eV": -3.1}}, "states_at_the_fermi_level_per_eV_per_atom": 0.093, "mean_states_per_eV_per_atom_in_ranges_from_the_fermi_level": {"−1.5 to 0 eV": 0.51, "−0.3 to 0 eV": 0.15, "0 to 0.3 eV": 0.14, "0 to 1.5 eV": 0.55}, "shares_at_the_fermi_level_percent": {"Rh 4d": 74, "C 2p": 10, "Y 4d": 3, "the rest": 13}, "states_at_the_fermi_level_per_eV_per_atom_of_its_element": {"Y 4d": 0.014, "Rh 4d": 0.11, "C 2p": 0.048}}, "ground_state": {"method": "r²SCAN", "program": "our DFT code", "energy_above_hull_meV_per_atom": 8, "magnetic_order": "none"}, "notes_on_the_results": {"notes": ["Within 1.5 eV of the Fermi level the density of states, per eV and atom and averaged over about 0.1 eV, is highest (0.92) at the lower end of that range. Within 1.5 eV of the Fermi level it is lowest (0.082) at −0.05 eV."]}, "run_times": {"this_property": ["Our DFT code, r²SCAN single point with density of states (5 atoms, 9×9×9 k-mesh, 16×16×16 k-mesh for the density of states): 6 s on 4 vCPUs (AMD EPYC)."]}}